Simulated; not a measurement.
{"formula": "BaSi2", "space_group": "P-3m1", "property": "Seebeck coefficient against doping and temperature", "of": {"carriers": "electrons"}, "method": {"name": "Boltzmann equation at a constant relaxation time, on r²SCAN's bands with spin–orbit coupling", "program": "The DFT code and BoltzTraP2 26.3.1", "known_error": "In our tests on six undoped semimetals at 300 K, it had the wrong sign in four, and missed the measured coefficients by 9 to 177 μV/K. In later tests with the DFT code on ScAs and WSi₂, whose bands overlap by over 1 eV, it had the right signs, and missed their small coefficients by up to 7 μV/K. Our only test on a doped crystal whose bands overlap by over 0.1 eV in r²SCAN was Cu₃SbSe₄, which is really a semiconductor, and there it missed measured coefficients by up to 340 μV/K."}, "notes": ["Each mass is that of one parabolic band with as many electrons and the same conductivity or Seebeck coefficient. Those are of the electrons alone, and count the undoped crystal's own among them.", "The values without an axis are for grains of all orientations side by side.", "While one sign of carrier conducts, the coefficient depends on how the relaxation time changes with energy, and not on its length. The second set of values has scattering in proportion to the density of states, which in doped crystals missed measurements by more, nearly always falling short, and sometimes had the wrong sign. Among undoped semimetals it had the measured sign in CoSi, NbP, NbAs, TaAs and ScAs, but on r²SCAN's bands not in Fe₂VAl.", "Doping only moves the Fermi level in the static crystal's bands, which is crude at 10²¹ per cm³. Phonon drag and polarons are left out, and whether the crystal can be so doped or so heated isn't calculated.", "The remaining notes are on the crystal's structure and ground state.", "The measured crystal that matches it was made under high pressure, and may be only metastable at normal pressure.", "A real form can lie above another if it is made at high pressure or temperature. DFT can also misrank two forms, as r²SCAN puts rutile above anatase, and hcp Co above bcc."], "caution": "Some of these results are doubtful; see the notes after them.", "structure": {"cell": {"a": 4.058, "c": 5.37}, "sites": [["Ba", "1a", 0, 0, 0], ["Si", "2d", "1/3", "2/3", 0.4365]], "relaxed_in": "r²SCAN", "starting_structure": "a measured one from the Crystallography Open Database"}, "values": {"net_doping_per_cm3": [1e+18, 1e+19, 1e+20, 1e+21], "seebeck_coefficient_microvolt_per_K": {"300 K": [-1, -1, -1, -3], "600 K": [-3, -3, -4, -8], "900 K": [-7, -7, -7, -12]}, "seebeck_coefficient_with_scattering_by_density_of_states_microvolt_per_K": {"300 K": [-5, -5, -5, -11], "600 K": [-14, -14, -14, -19], "900 K": [-22, -22, -22, -24]}, "seebeck_coefficient_by_axis_microvolt_per_K": {"a": {"300 K": [-3, -3, -3, -5], "600 K": [-7, -7, -7, -11], "900 K": [-12, -12, -12, -17]}, "c": {"300 K": [5, 5, 5, 4], "600 K": [8, 8, 8, 5], "900 K": [9, 9, 9, 6]}}, "conductivity_over_relaxation_time_1e18_per_ohm_m_s": {"300 K": [240, 240, 240, 250], "600 K": [240, 240, 240, 250], "900 K": [250, 250, 250, 260]}, "conductivity_over_relaxation_time_by_axis_1e18_per_ohm_m_s": {"a": {"300 K": [280, 280, 280, 290], "600 K": [280, 280, 280, 300], "900 K": [280, 280, 290, 300]}, "c": {"300 K": [170, 170, 170, 160], "600 K": [170, 170, 170, 170], "900 K": [170, 170, 170, 170]}}, "undoped_seebeck_coefficient_microvolt_per_K": {"300 K": -1, "600 K": -3, "900 K": -7}, "undoped_seebeck_coefficient_with_scattering_by_density_of_states_microvolt_per_K": {"300 K": -5, "600 K": -14, "900 K": -22}, "undoped_seebeck_coefficient_by_axis_microvolt_per_K": {"a": {"300 K": -3, "600 K": -7, "900 K": -12}, "c": {"300 K": 5, "600 K": 8, "900 K": 9}}, "undoped_conductivity_over_relaxation_time_1e18_per_ohm_m_s": {"300 K": 240, "600 K": 240, "900 K": 250}, "undoped_conductivity_over_relaxation_time_by_axis_1e18_per_ohm_m_s": {"a": {"300 K": 280, "600 K": 280, "900 K": 280}, "c": {"300 K": 170, "600 K": 170, "900 K": 170}}, "undoped_carriers_of_each_sign_per_cm3": {"300 K": 1.6e+21, "600 K": 1.7e+21, "900 K": 1.7e+21}, "fermi_level_above_the_conduction_band_bottom_eV": {"300 K": [0.51, 0.51, 0.52, 0.61], "600 K": [0.52, 0.52, 0.52, 0.61], "900 K": [0.52, 0.52, 0.53, 0.61]}, "conductivity_mass_in_electron_masses": {"300 K": [0.31, 0.31, 0.32, 0.33], "600 K": [0.32, 0.32, 0.32, 0.34], "900 K": [0.32, 0.32, 0.32, 0.34]}, "seebeck_mass_in_electron_masses": {"300 K": [0.8, 0.8, 0.8, 0.82], "600 K": [0.81, 0.81, 0.81, 0.82], "900 K": [0.82, 0.82, 0.82, 0.83]}, "highest_power_factor_over_relaxation_time_1e10_W_per_m_K2_s": {"300 K": 0.29, "600 K": 1.4, "900 K": 3.8}, "doping_at_that_power_factor_per_cm3": {"300 K": 1e+21, "600 K": 1e+21, "900 K": 1e+21}, "seebeck_coefficient_at_that_power_factor_microvolt_per_K": {"300 K": -3, "600 K": -8, "900 K": -12}, "overlap_of_these_bands_eV": 1.27}, "ground_state": {"method": "r²SCAN", "program": "dft", "energy_above_hull_meV_per_atom": 31, "magnetic_order": "none"}, "notes_on_the_results": {"notes": ["The undoped crystal's own electrons and holes change the coefficient by 10 μV/K or more up to 10²¹ per cm³ at 300 K, up to 10²¹ at 600 K and up to 10²¹ at 900 K, and the second set's often at heavier doping and lower temperature too. Those values hang on the overlap, and on giving electrons and holes the same relaxation time. r²SCAN can close a real gap. HSE06 gives these bands no gap.", "The bands have an overlap of 1.27 eV, against an overlap of 1.17 eV without spin–orbit coupling. A narrow gap or an overlap can change much with the method, and these results with it.", "Within 0.3 eV of their bottom, the conduction bands have minima at a point near k = (0.45, 0, 0.14) (6 valleys). Here k is in the reciprocal axes of the conventional cell. Valleys with a barrier of under 15 meV between them count as one.", "BoltzTraP2 interpolated the bands from 791 k-points that symmetry leaves distinct, and misses further points in and around the overlap by about 3 meV.", "If the real crystal has a gap, even HSE06 may leave it too narrow or closed, since the structure was relaxed without one, which can move the bonds that set it.", "The undoped values hang on the overlap, and the coefficient above all on the assumption that electrons and holes have the same relaxation time.", "The highest power factor is sought among the dopings of 10¹⁷ to 10²¹ per cm³ that give the coefficient the carriers' own sign, and leave the Fermi level within 0.5 eV of the overlap. At 300, 600 and 900 K it is still rising at one of those limits. At 300, 600 and 900 K its coefficient is under 100 μV/K in size, so the carriers' own conduction of heat would leave a poor thermoelectric.", "The remaining notes are on the crystal's structure and ground state.", "The crystal lies 31 meV per atom above another structure of this formula, one from the Materials Project in space group Pnma."]}, "run_times": {"this_property": ["r²SCAN+SOC single point with band energies, 4 runs (3 atoms, 800 k-points): from 7 s (bands at 62 k-points) to 11 s (bands at 265 k-points) on 16 vCPUs (AMD EPYC), summing to 33 s.", "BoltzTraP2, band interpolation and Boltzmann transport (3 atoms, 6 bands, 791 irreducible k-points): 52 s on 4 vCPUs (AMD EPYC).", "BoltzTraP2, band interpolation and search for valleys (3 atoms, 6 bands, 791 irreducible k-points): 48 s on 4 vCPUs (AMD EPYC).", "Together these used 15 vCPU-minutes."]}}